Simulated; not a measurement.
{"material": "Al₀.₅₆₂₅Ga₀.₄₃₇₅As₀.₆₈₇₅P₀.₃₁₂₅/Ge on Ge(110)", "family": "junctions between semiconductors of different families", "design": {"substrate": "Ge", "face": "110", "first": "Al0.5625Ga0.4375As0.6875P0.3125", "second": "Ge"}, "junction": "Al₀.₅₆₂₅Ga₀.₄₃₇₅As₀.₆₈₇₅P₀.₃₁₂₅/Ge on Ge(110)", "substrate": "Ge", "face": "110", "method": "VASP. Each layer is strained to the substrate's lattice and relaxed in r²SCAN+rVV10. Its band edges are HSE06's, plus the shift that spin–orbit coupling gives the valence edge in r²SCAN. A superlattice of the two, relaxed in r²SCAN, lines them up. An alloy's conduction edge is the centre of its lowest unfolded valley. Its valence edge comes from the centre of its cell's three top levels, split again by the standard three-band formula, with its parents' calculated splitting under this strain and the cell's own strength of spin–orbit coupling.", "check_against_measurements": {"summary": "Against 14 measured junctions between families, the barrier for holes missed by 0.38 eV on average and by up to 0.75. Ten have germanium or its tin alloy as one side, six of them from one laboratory, and all ten steps came out too large in size. Only two join a III–V to a II–VI, and both came out about 0.2 eV too small. The other two, with silicon and copper chloride, came out 0.6 eV too small, and silicon-rich layers were left out of these rules after that was seen. Ten were measured on (001), where the offset depends on the interface's make-up, and all were calculated on (110). Barriers for electrons missed by 0.34 on average, their changes were no better than predicting none, and the gaps weren't scored.", "properties": {"barrier for holes": {"bar": "missed, with values 0.38 eV off on average against a bar of 0.34, though its error in a change is 0.17 where predicting no change has 0.49", "least_change_taken_as_resolved": "0.65 eV"}}, "failed": {"barrier for electrons": "an error in a change of 0.34 eV, against a bar of 0.17 and 0.33 for predicting no change"}}, "limits": "The atoms are at rest and the interfaces abrupt. Each layer is taken as coherent and uniform, whether or not it could be grown so. This method's gaps are mostly too small, by up to about 0.3 eV in cubic III–V compounds, 0.5 in cubic II–VI ones and 0.9 in ZnO, so it can close a narrow gap that is really open. Real interfaces between families mix and dope each other, which is left out. Against the centre of the top levels in cells of 256 atoms, in r²SCAN without spin–orbit coupling, an alloy's valence edge was mostly within 0.04 eV, but up to 0.12 too low in alloys of very unlike anions, whose highest, partly localised level lay up to 0.18 above it. The small cell also mixes the valleys, so the conduction edge can lie 0.3 eV above the cell's lowest level, and is then uncertain by about 0.1.", "definition": "A barrier is the step in energy that a carrier meets in passing from the first layer into the second, as the mean of the superlattice's two interfaces. For electrons it is the second layer's conduction edge less the first's, and for holes the first layer's valence edge less the second's.", "barriers_eV": {"HSE06": {"electrons": -0.207, "holes": -1.002}, "HSE06 with spin–orbit coupling": {"electrons": -0.207, "holes": -1.044}}, "alignment_as_calculated": "of type I, with both carriers in the second layer, though its smaller barrier is near enough to zero for the method's error to change the type", "first_layer": {"material": "Al0.5625Ga0.4375As0.6875P0.3125", "cell": "one special quasirandom structure of 32 atoms", "unstrained_a_by_Vegards_law_A": 5.594, "mean_strain_in_plane_percent": 1.0, "strain_along_growth_axis_percent": -0.55, "mean_tensile_stress_in_plane_GPa": 1.7, "mean_bond_lengths_A": {"Al–As": 2.453, "Al–P": 2.393, "Ga–As": 2.455, "Ga–P": 2.392}, "band_gap_eV": {"HSE06": 2.021, "HSE06 with spin–orbit coupling": 1.967}, "HSE06_valleys_above_conduction_edge_eV": {"X": [0.0, 0.0, 0.0], "Δ": [0.08, 0.08, 0.09], "L": [0.27, 0.3, 0.44, 0.43], "Γ": [0.31]}, "splitting_of_top_two_valence_bands_from_its_parents_under_this_strain_eV": 0.084, "small_cells_own_highest_level_above_the_valence_edge_eV": 0.004, "structure_before_relaxing": {"cell_A": [[7.99, 0.0, 0.0], [0.0, 11.3, 0.0], [0.0, 0.0, 7.864]], "symbols": ["Al", "As", "Al", "As", "Al", "As", "Ga", "As", "Al", "P", "Al", "P", "Ga", "P", "Ga", "As", "Al", "As", "Al", "P", "Ga", "As", "Ga", "As", "Ga", "As", "Al", "As", "Ga", "P", "Al", "As"], "positions_A": [[0.0, 0.0, 0.983], [0.0, 1.412, 2.949], [1.998, 2.825, 2.949], [1.998, 4.238, 0.983], [0.0, 0.0, 4.915], [0.0, 1.412, 6.881], [1.998, 2.825, 6.881], [1.998, 4.238, 4.915], [0.0, 5.65, 0.983], [0.0, 7.062, 2.949], [1.998, 8.475, 2.949], [1.998, 9.888, 0.983], [0.0, 5.65, 4.915], [0.0, 7.062, 6.881], [1.998, 8.475, 6.881], [1.998, 9.888, 4.915], [3.995, 0.0, 0.983], [3.995, 1.412, 2.949], [5.993, 2.825, 2.949], [5.993, 4.238, 0.983], [3.995, 0.0, 4.915], [3.995, 1.412, 6.881], [5.993, 2.825, 6.881], [5.993, 4.238, 4.915], [3.995, 5.65, 0.983], [3.995, 7.062, 2.949], [5.993, 8.475, 2.949], [5.993, 9.888, 0.983], [3.995, 5.65, 4.915], [3.995, 7.062, 6.881], [5.993, 8.475, 6.881], [5.993, 9.888, 4.915]]}, "structure_after_relaxing": {"cell_A": [[7.99, 0.0, 0.0], [0.0, 11.3, 0.0], [0.0, 0.0, 7.868]], "symbols": ["Al", "As", "Al", "As", "Al", "As", "Ga", "As", "Al", "P", "Al", "P", "Ga", "P", "Ga", "As", "Al", "As", "Al", "P", "Ga", "As", "Ga", "As", "Ga", "As", "Al", "As", "Ga", "P", "Al", "As"], "positions_A": [[0.044, -0.055, 0.976], [-0.002, 1.421, 2.934], [2.0, 2.836, 2.947], [1.991, 4.282, 0.98], [-0.006, -0.003, 4.925], [-0.001, 1.422, 6.901], [1.993, 2.839, 6.885], [1.991, 4.28, 4.919], [-0.041, 5.682, 0.976], [0.0, 7.064, 2.936], [1.954, 8.451, 2.904], [1.989, 9.851, 0.977], [0.005, 5.725, 4.925], [0.0, 7.07, 6.898], [1.998, 8.421, 6.929], [1.989, 9.857, 4.923], [3.95, -0.071, 0.985], [3.997, 1.417, 2.932], [5.991, 2.868, 2.897], [6.0, 4.281, 0.976], [4.0, -0.016, 4.92], [3.995, 1.418, 6.904], [5.997, 2.863, 6.932], [5.999, 4.278, 4.922], [4.036, 5.645, 0.941], [3.996, 7.072, 2.937], [6.038, 8.43, 2.949], [6.0, 9.859, 0.973], [3.99, 5.692, 4.964], [3.996, 7.068, 6.901], [5.993, 8.395, 6.886], [6.002, 9.857, 4.927]]}}, "second_layer": {"material": "Ge", "cell": "four atoms", "unstrained_a_by_Vegards_law_A": 5.65, "mean_strain_in_plane_percent": 0.0, "strain_along_growth_axis_percent": -0.0, "mean_tensile_stress_in_plane_GPa": -0.1, "mean_bond_lengths_A": {"Ge–Ge": 2.447}, "band_gap_eV": {"HSE06": 0.812, "HSE06 with spin–orbit coupling": 0.716}, "HSE06_valleys_above_conduction_edge_eV": {"L": [-0.0, -0.0, 0.0, 0.0], "Γ": [0.09], "Δ": [0.24, 0.24, 0.24], "X": [0.44, 0.44, 0.44]}, "r2SCAN_splitting_of_top_two_valence_bands_eV": 0.0, "structure_before_relaxing": {"cell_A": [[3.995, 0.0, 0.0], [0.0, 5.65, 0.0], [0.0, 0.0, 3.995]], "symbols": ["Ge", "Ge", "Ge", "Ge"], "positions_A": [[0.0, 0.0, 0.999], [0.0, 1.412, 2.996], [1.998, 2.825, 2.996], [1.998, 4.238, 0.999]]}, "structure_after_relaxing": {"cell_A": [[3.995, 0.0, 0.0], [0.0, 5.65, 0.0], [0.0, 0.0, 3.995]], "symbols": ["Ge", "Ge", "Ge", "Ge"], "positions_A": [[0.0, 0.0, 0.999], [0.0, 1.412, 2.996], [1.998, 2.825, 2.996], [1.998, 4.238, 0.999]]}}, "superlattice_before_relaxing": {"cell_A": [[7.99, 0.0, 0.0], [0.0, 11.3, 0.0], [0.0, 0.0, 31.716]], "symbols": ["Al", "As", "Al", "As", "Al", "As", "Ga", "As", "Al", "P", "Al", "P", "Ga", "P", "Ga", "As", "Al", "As", "Al", "P", "Ga", "As", "Ga", "As", "Ga", "As", "Al", "As", "Ga", "P", "Al", "As", "Al", "As", "Al", "As", "Al", "As", "Ga", "As", "Al", "P", "Al", "P", "Ga", "P", "Ga", "As", "Al", "As", "Al", "P", "Ga", "As", "Ga", "As", "Ga", "As", "Al", "As", "Ga", "P", "Al", "As", "Ge", "Ge", "Ge", "Ge", "Ge", "Ge", "Ge", "Ge", "Ge", "Ge", "Ge", "Ge", "Ge", "Ge", "Ge", "Ge", "Ge", "Ge", "Ge", "Ge", "Ge", "Ge", "Ge", "Ge", "Ge", "Ge", "Ge", "Ge", "Ge", "Ge", "Ge", "Ge", "Ge", "Ge", "Ge", "Ge", "Ge", "Ge", "Ge", "Ge", "Ge", "Ge", "Ge", "Ge", "Ge", "Ge", "Ge", "Ge", "Ge", "Ge", "Ge", "Ge", "Ge", "Ge", "Ge", "Ge", "Ge", "Ge", "Ge", "Ge", "Ge", "Ge", "Ge", "Ge"], "positions_A": [[0.044, 11.245, 0.976], [7.988, 1.421, 2.934], [2.0, 2.836, 2.947], [1.991, 4.282, 0.98], [7.984, 11.297, 4.925], [7.989, 1.422, 6.901], [1.993, 2.839, 6.885], [1.991, 4.28, 4.919], [7.949, 5.682, 0.976], [0.0, 7.064, 2.936], [1.954, 8.451, 2.904], [1.989, 9.851, 0.977], [0.005, 5.725, 4.925], [0.0, 7.07, 6.898], [1.998, 8.421, 6.929], [1.989, 9.857, 4.923], [3.95, 11.229, 0.985], [3.997, 1.417, 2.932], [5.991, 2.868, 2.897], [6.0, 4.281, 0.976], [4.0, 11.284, 4.92], [3.995, 1.418, 6.904], [5.997, 2.863, 6.932], [5.999, 4.278, 4.922], [4.036, 5.645, 0.941], [3.996, 7.072, 2.937], [6.038, 8.43, 2.949], [6.0, 9.859, 0.973], [3.99, 5.692, 4.964], [3.996, 7.068, 6.901], [5.993, 8.395, 6.886], [6.002, 9.857, 4.927], [0.044, 11.245, 8.843], [7.988, 1.421, 10.801], [2.0, 2.836, 10.814], [1.991, 4.282, 8.848], [7.984, 11.297, 12.793], [7.989, 1.422, 14.768], [1.993, 2.839, 14.753], [1.991, 4.28, 12.787], [7.949, 5.682, 8.844], [0.0, 7.064, 10.803], [1.954, 8.451, 10.772], [1.989, 9.851, 8.845], [0.005, 5.725, 12.793], [0.0, 7.07, 14.766], [1.998, 8.421, 14.797], [1.989, 9.857, 12.791], [3.95, 11.229, 8.852], [3.997, 1.417, 10.799], [5.991, 2.868, 10.765], [6.0, 4.281, 8.844], [4.0, 11.284, 12.788], [3.995, 1.418, 14.772], [5.997, 2.863, 14.799], [5.999, 4.278, 12.79], [4.036, 5.645, 8.808], [3.996, 7.072, 10.805], [6.038, 8.43, 10.816], [6.0, 9.859, 8.841], [3.99, 5.692, 12.832], [3.996, 7.068, 14.768], [5.993, 8.395, 14.754], [6.002, 9.857, 12.795], [7.99, 0.0, 16.734], [7.99, 1.412, 18.732], [1.998, 2.825, 18.732], [1.998, 4.238, 16.734], [7.99, 0.0, 20.729], [7.99, 1.412, 22.727], [1.998, 2.825, 22.727], [1.998, 4.238, 20.729], [7.99, 0.0, 24.724], [7.99, 1.412, 26.722], [1.998, 2.825, 26.722], [1.998, 4.238, 24.724], [7.99, 0.0, 28.72], [7.99, 1.412, 30.717], [1.998, 2.825, 30.717], [1.998, 4.238, 28.72], [7.99, 5.65, 16.734], [7.99, 7.062, 18.732], [1.998, 8.475, 18.732], [1.998, 9.888, 16.734], [7.99, 5.65, 20.729], [7.99, 7.062, 22.727], [1.998, 8.475, 22.727], [1.998, 9.888, 20.729], [7.99, 5.65, 24.724], [7.99, 7.062, 26.722], [1.998, 8.475, 26.722], [1.998, 9.888, 24.724], [7.99, 5.65, 28.72], [7.99, 7.062, 30.717], [1.998, 8.475, 30.717], [1.998, 9.888, 28.72], [3.995, 0.0, 16.734], [3.995, 1.412, 18.732], [5.993, 2.825, 18.732], [5.993, 4.238, 16.734], [3.995, 0.0, 20.729], [3.995, 1.412, 22.727], [5.993, 2.825, 22.727], [5.993, 4.238, 20.729], [3.995, 0.0, 24.724], [3.995, 1.412, 26.722], [5.993, 2.825, 26.722], [5.993, 4.238, 24.724], [3.995, 0.0, 28.72], [3.995, 1.412, 30.717], [5.993, 2.825, 30.717], [5.993, 4.238, 28.72], [3.995, 5.65, 16.734], [3.995, 7.062, 18.732], [5.993, 8.475, 18.732], [5.993, 9.888, 16.734], [3.995, 5.65, 20.729], [3.995, 7.062, 22.727], [5.993, 8.475, 22.727], [5.993, 9.888, 20.729], [3.995, 5.65, 24.724], [3.995, 7.062, 26.722], [5.993, 8.475, 26.722], [5.993, 9.888, 24.724], [3.995, 5.65, 28.72], [3.995, 7.062, 30.717], [5.993, 8.475, 30.717], [5.993, 9.888, 28.72]]}, "superlattice_after_relaxing": {"cell_A": [[7.99, 0.0, 0.0], [0.0, 11.3, 0.0], [0.0, 0.0, 31.716]], "symbols": ["Al", "As", "Al", "As", "Al", "As", "Ga", "As", "Al", "P", "Al", "P", "Ga", "P", "Ga", "As", "Al", "As", "Al", "P", "Ga", "As", "Ga", "As", "Ga", "As", "Al", "As", "Ga", "P", "Al", "As", "Al", "As", "Al", "As", "Al", "As", "Ga", "As", "Al", "P", "Al", "P", "Ga", "P", "Ga", "As", "Al", "As", "Al", "P", "Ga", "As", "Ga", "As", "Ga", "As", "Al", "As", "Ga", "P", "Al", "As", "Ge", "Ge", "Ge", "Ge", "Ge", "Ge", "Ge", "Ge", "Ge", "Ge", "Ge", "Ge", "Ge", "Ge", "Ge", "Ge", "Ge", "Ge", "Ge", "Ge", "Ge", "Ge", "Ge", "Ge", "Ge", "Ge", "Ge", "Ge", "Ge", "Ge", "Ge", "Ge", "Ge", "Ge", "Ge", "Ge", "Ge", "Ge", "Ge", "Ge", "Ge", "Ge", "Ge", "Ge", "Ge", "Ge", "Ge", "Ge", "Ge", "Ge", "Ge", "Ge", "Ge", "Ge", "Ge", "Ge", "Ge", "Ge", "Ge", "Ge", "Ge", "Ge", "Ge", "Ge"], "positions_A": [[0.051, 11.215, 0.97], [7.988, 1.339, 2.962], [2.001, 2.741, 2.953], [1.997, 4.205, 0.992], [7.984, 11.211, 4.94], [7.989, 1.343, 6.909], [1.993, 2.76, 6.881], [1.991, 4.204, 4.915], [7.94, 5.597, 1.036], [0.001, 6.98, 2.978], [1.955, 8.359, 2.904], [1.988, 9.808, 1.0], [0.004, 5.648, 4.954], [-0.001, 6.995, 6.916], [1.998, 8.344, 6.923], [1.988, 9.776, 4.916], [3.943, 11.197, 0.982], [3.997, 1.332, 2.961], [5.989, 2.771, 2.911], [5.996, 4.188, 0.997], [3.999, 11.198, 4.937], [3.995, 1.339, 6.913], [5.997, 2.784, 6.922], [5.998, 4.203, 4.918], [4.048, 5.581, 0.952], [3.995, 6.984, 2.961], [6.036, 8.336, 2.944], [6.001, 9.829, 0.994], [3.99, 5.617, 4.984], [3.996, 6.993, 6.915], [5.993, 8.319, 6.885], [6.002, 9.774, 4.918], [0.044, 11.169, 8.851], [7.988, 1.344, 10.811], [2.0, 2.756, 10.808], [1.99, 4.203, 8.843], [7.989, 11.2, 12.791], [7.989, 1.372, 14.744], [1.994, 2.805, 14.785], [1.99, 4.196, 12.776], [7.949, 5.601, 8.848], [0.001, 6.988, 10.797], [1.952, 8.372, 10.746], [1.989, 9.778, 8.83], [0.005, 5.64, 12.779], [0.007, 7.02, 14.73], [1.998, 8.382, 14.783], [1.987, 9.771, 12.75], [3.95, 11.154, 8.858], [3.998, 1.34, 10.805], [5.991, 2.788, 10.741], [6.001, 4.202, 8.827], [3.996, 11.183, 12.782], [3.997, 1.372, 14.729], [5.996, 2.813, 14.764], [6.001, 4.2, 12.744], [4.037, 5.568, 8.817], [3.995, 6.998, 10.809], [6.039, 8.351, 10.804], [5.999, 9.787, 8.835], [3.991, 5.603, 12.828], [3.987, 7.016, 14.748], [5.992, 8.347, 14.771], [6.004, 9.771, 12.783], [7.983, 0.004, 16.776], [7.991, 1.504, 18.715], [1.997, 2.926, 18.731], [2.0, 4.287, 16.702], [7.99, 0.092, 20.72], [7.991, 1.498, 22.722], [1.997, 2.91, 22.734], [1.997, 4.318, 20.735], [7.99, 0.083, 24.717], [7.991, 1.497, 26.71], [1.997, 2.911, 26.724], [1.997, 4.324, 24.728], [7.987, 0.104, 28.713], [7.996, 1.436, 30.756], [1.996, 2.849, 30.661], [1.997, 4.333, 28.718], [7.992, 5.706, 16.713], [7.987, 7.159, 18.704], [1.997, 8.569, 18.747], [1.999, 9.897, 16.703], [7.99, 5.731, 20.703], [7.99, 7.145, 22.71], [1.998, 8.559, 22.738], [1.997, 9.976, 20.743], [7.991, 5.738, 24.716], [7.99, 7.147, 26.719], [1.998, 8.562, 26.75], [1.998, 9.969, 24.741], [7.994, 5.751, 28.727], [7.986, 7.081, 30.778], [1.993, 8.507, 30.722], [2.0, 9.989, 28.752], [4.001, 0.009, 16.767], [3.994, 1.505, 18.712], [5.993, 2.925, 18.724], [5.99, 4.291, 16.691], [3.995, 0.091, 20.718], [3.995, 1.498, 22.721], [5.993, 2.911, 22.74], [5.993, 4.316, 20.735], [3.996, 0.084, 24.718], [3.995, 1.499, 26.711], [5.994, 2.912, 26.748], [5.993, 4.323, 24.741], [3.999, 0.11, 28.718], [3.99, 1.435, 30.771], [5.996, 2.862, 30.731], [5.994, 4.332, 28.755], [3.992, 5.71, 16.728], [3.997, 7.16, 18.714], [5.992, 8.576, 18.749], [5.991, 9.883, 16.697], [3.995, 5.73, 20.707], [3.996, 7.144, 22.71], [5.992, 8.559, 22.732], [5.993, 9.977, 20.744], [3.995, 5.736, 24.713], [3.996, 7.148, 26.71], [5.993, 8.562, 26.727], [5.993, 9.97, 24.728], [3.992, 5.746, 28.709], [4.002, 7.089, 30.747], [5.999, 8.495, 30.652], [5.991, 9.989, 28.715]]}, "run_times": ["r²SCAN+rVV10 relaxation of a strained layer in VASP, 2 runs (4 to 32 atoms): 65 to 1,213 s each on 16 vCPUs (AMD EPYC, Intel Xeon).", "r²SCAN and HSE06 levels of a strained layer in VASP, 2 runs (4 to 32 atoms): 246 to 1,018 s each on 16 vCPUs (AMD EPYC, Intel Xeon).", "r²SCAN levels of a strained layer, without and with spin–orbit coupling, in VASP, 2 runs (4 to 32 atoms): 62 to 394 s each on 16 vCPUs (Intel Xeon).", "r²SCAN relaxation of the superlattice in VASP (128 atoms): 1,749 s on 60 vCPUs (AMD EPYC)."]}